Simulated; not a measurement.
{"title": "Electromigration barriers: the Ni vacancy on NiSi2(111)", "crystal": {"formula": "NiSi2", "structure": "fluorite", "space group": "Fm-3m (225)", "note": "Which defect holds an excess of Si is unsure. ", "r²SCAN conventional cell's edges in Å, and its angles": [5.386, 5.386, 5.386, 90.0, 90.0, 90.0]}, "face": "An ideal cut, bare and relaxed, with no search for a reconstruction or segregation. It has Si outermost. Of this plane's 3 ideal cuts it's the lowest in r²SCAN, at the exact composition. Of the 5 densest lattice planes that were compared, this has the lowest r²SCAN surface energy, as the mean of a cut's two sides. Those cuts are all between whole layers. A face with only part of its top layer wasn't among them, and can be lower.", "method": "Plane-wave PAW DFT, in a periodic slab of 81 atoms, 7.6 Å thick, with its lowest layers held, about 15 Å of vacuum and a dipole correction, at the perfect crystal's lattice at 0 K, with no spin–orbit coupling or zero-point energy. The learned potential PET-MAD proposed the starting structures, and gives none of the values. Structures and vibrations are r²SCAN's, without spin, with 0.25 eV of Gaussian smearing and k-points about 0.18 Å⁻¹ apart. Energies are single points on an interpolated mesh that is twice as fine, extrapolated from 0.15 eV of smearing to none, each with a search for lower electronic and magnetic states at 0.32 Å⁻¹. PBEsol and RPBE take those structures, scaled to their own volumes of the crystal. The smooth cutoff's middle is 480 eV in r²SCAN and 360 eV in the others. The vibrations of form 2, the saddle of hop 5, the saddle of hop 6 and the saddle of hop 7 were run separately, in 34 minutes on an H100, and aren't among its listed runs.", "lab_check": "This method missed its lab check. The main method differed from 11 measured barriers of a metal's own adatom, on faces of Al, Cu, Ir, Rh and W, by 22% on average (9 too high), and gave no value for 1 more. Our limit for passing is 20%. Vacancies, formation energies and compounds' faces are unchecked.", "our_tests": "In r²SCAN, on pure metals, larger slabs moved 47 defects' easiest barriers on average by 5% of their mean size (0.29 eV at most, and 8 by over 10%), their formation energies by 10% (0.22 eV, and 22), and 39 activation energies by 4% (0.28 eV, and 7). Denser k-points moved barriers and activation energies by under 1% on average, and δD's prefactor by up to twofold. Compounds' faces weren't tested so. A search can miss a lower form or route. ", "about": "As this defect travels it carries 1 Ni atom the other way. A migration barrier is the highest saddle of the lowest route found on which the defect advances without end, over the lowest form that has the same atoms, which needn't lie on that route. How much it carries depends on its number too, so the activation energy adds its formation energy, with atoms taken from or given to the bulk. That is an effective energy at 300 °C, with the chemical potentials that the bulk's single defects set at the exact composition. δD is its number per area in equilibrium, with its vibrations' entropy, times its diffusion coefficient and an atom's volume, on a terrace with no steps or thermal expansion. Neither δD nor the activation energy is given where it forms for under 0.15 eV in this slab, since a face with so cheap a defect wouldn't stay as it was cut. Rates are from classical harmonic transition-state theory, with the forms in equilibrium with each other, and are poor for barriers under about 0.15 eV. All methods use r²SCAN's vibrations of all the free atoms, in which any mode under 0.7 THz counts as that, but for a saddle's unstable one. Diffusion is that of a walk on the listed hops. A hop with no prefactor of its own takes that of r²SCAN's limiting one, and a form with no vibrations of its own takes the entropy of r²SCAN's lowest. The walk's count of parallel paths can be threefold off. The temperatures stand for a working chip, an accelerated test and the hottest step in making its wiring, at zero pressure. The current's force isn't calculated here. Lengths are in Å, volumes in Å³, charges in e and moments in μB. Bader charges are rough, and are left out where the program found their basins unstable.", "search": {"about": "The potential tried hops of near atoms of either element into an empty site, and of two in a chain where one alone fell back. The defect had to stay within about 5 Å across, with at most three further misplaced atoms or empty sites, and no deeper than 1.6 Å. It sought no saddle over 7 eV. r²SCAN screened the likely hops by single points, and refined the lowest routes by climbing-image elastic bands.", "on the potential": {"forms": 42, "elastic bands": 194}, "in r²SCAN": {"single points": 35, "relaxations": 8, "elastic bands": 9}}, "supercell": [[11.4256, 0.0, 0.0], [5.7128, 9.8949, 0.0], [0.0, 0.0, 23.0]], "top layers of the clean face, in r²SCAN": {"Si": {"mean Bader charge": 0.44}, "Ni": {"mean Bader charge": -0.94}}, "forms, with energies over each method's lowest": [{"form": 1, "energy, eV": {"r²SCAN": 0.0, "PBEsol": 0.0, "RPBE": 0.04}, "in r²SCAN": {"parts": [{"part": "Ni vacancy", "site's depth under the top": 0.7, "neighbours": {"Si": "1 at 2.17, 3 at 2.19, 3 at 2.26"}, "neighbours in the perfect cell": {"Si": "1 at 2.29, 6 at 2.31"}, "neighbours' mean Bader charges": {"Si": 0.26}}], "structure": {"elements, in order": "Si18Ni9Si36Ni17", "positions": [[0.0, 0.0, 6.5], [1.9043, 1.0994, 8.0548], [1.9043, 3.2983, 6.5], [3.8085, 4.3977, 8.0548], [3.8085, 6.5966, 6.5], [5.7128, 7.696, 8.0548], [3.8085, 0.0, 6.5], [5.7128, 1.0994, 8.0548], [5.7128, 3.2983, 6.5], [7.6171, 4.3977, 8.0548], [7.6171, 6.5966, 6.5], [9.5214, 7.696, 8.0548], [7.6171, 0.0, 6.5], [9.5214, 1.0994, 8.0548], [9.5214, 3.2983, 6.5], [11.4256, 4.3977, 8.0548], [11.4256, 6.5966, 6.5], [13.3299, 7.696, 8.0548], [3.8085, 2.1989, 7.2774], [5.7128, 5.4972, 7.2774], [7.6171, 8.7955, 7.2774], [7.6171, 2.1989, 7.2774], [9.5214, 5.4972, 7.2774], [11.4256, 8.7955, 7.2774], [11.4256, 2.1989, 7.2774], [13.3299, 5.4972, 7.2774], [15.2342, 8.7955, 7.2774], [3.8016, 2.1949, 9.5808], [-0.0002, -0.0004, 11.2836], [1.8043, 1.0414, 12.7758], [3.8198, 2.2051, 14.1232], [5.7128, 5.5048, 9.5807], [1.9059, 3.2951, 11.1495], [3.8124, 4.3954, 12.7259], [5.713, 5.4842, 14.1233], [7.6157, 8.796, 9.5762], [3.8119, 6.5964, 11.1496], [5.713, 7.8115, 12.7757], [7.5727, 8.8212, 14.1436], [7.6237, 2.1949, 9.5807], [3.8068, 0.0028, 11.1496], [5.7131, 1.1038, 12.7259], [7.6061, 2.2052, 14.1232], [9.5221, 5.4975, 9.5807], [5.7128, 3.2982, 11.1413], [7.6134, 4.3954, 12.7259], [9.5179, 5.4949, 14.1455], [11.4256, 8.7946, 9.5807], [7.6137, 6.5965, 11.1496], [9.5108, 7.7021, 12.7534], [11.426, 8.7995, 14.1455], [11.4256, 2.1972, 9.5761], [7.6187, 0.0028, 11.1495], [9.6217, 1.0416, 12.7756], [11.4257, 2.1472, 14.1435], [13.3291, 5.4975, 9.5806], [9.5196, 3.2952, 11.1494], [11.4257, 4.3852, 12.7533], [13.3337, 5.4949, 14.1454], [15.2354, 8.7961, 9.5762], [11.4256, 6.5964, 11.1583], [13.3408, 7.7021, 12.7532], [15.2789, 8.8209, 14.1436], [1.8904, 1.0913, 10.393], [3.8077, 4.398, 10.3732], [1.9065, 3.2843, 13.4306], [5.7127, 7.7114, 10.3929], [3.8217, 6.6015, 13.4307], [5.7127, 1.0985, 10.3732], [3.798, 0.0086, 13.4307], [7.6179, 4.3981, 10.3732], [5.7129, 3.2982, 13.4286], [9.5238, 7.6944, 10.3816], [7.6042, 6.6016, 13.4307], [9.5348, 1.0915, 10.3929], [7.6284, 0.0087, 13.4307], [11.4256, 4.4004, 10.3816], [9.5193, 3.2844, 13.4305], [13.3273, 7.6944, 10.3815], [11.4259, 6.5965, 13.4427]]}}}, {"form": 2, "energy, eV": {"r²SCAN": 0.03, "PBEsol": 0.09, "RPBE": 0.0}, "in r²SCAN": {"parts": [{"part": "Si vacancy", "site's depth under the top": 0.0}, {"part": "Si on Ni's site", "site's depth under the top": 0.7}], "the parts' distances from each other, from an antisite's lattice site": [2.31], "its vibrations' entropy over form 1's, in k": -1.9, "its share of these defects at 300 °C": 0.18}}, {"form": 3, "energy, eV": {"PBEsol": 0.74, "RPBE": 0.58}, "in r²SCAN": {"parts": [{"part": "Si vacancy", "site's depth under the top": 1.4}, {"part": "Si on Ni's site", "site's depth under the top": 0.7}], "the parts' distances from each other, from an antisite's lattice site": [2.31]}}, {"form": 4, "energy, eV": {"r²SCAN": 0.7, "PBEsol": 0.87, "RPBE": 0.69}, "in r²SCAN": {"parts": [{"part": "Si vacancy", "site's depth under the top": 1.4}, {"part": "Ni vacancy", "site's depth under the top": 0.7}, {"part": "Si adatom", "height over the top": 1.21, "straight beneath": "Si, 4.1 down", "neighbours": {"Si": "2 at 2.38, 1 at 2.45"}}], "the parts' distances from each other": [2.31, 3.3, 1.92]}}, {"form": 5, "energy, eV": {"r²SCAN": 0.73, "PBEsol": 0.69, "RPBE": 0.55}, "in r²SCAN": {"parts": [{"part": "Si vacancy", "site's depth under the top": 0.0}, {"part": "Si on Ni's site", "site's depth under the top": 0.7}, {"part": "Si on Ni's site", "site's depth under the top": 0.7}, {"part": "Ni on Si's site", "site's depth under the top": 1.4}], "the parts' distances from each other, from an antisite's lattice site": [2.31, 2.31, 2.61, 3.81, 2.31, 2.31]}}, {"form": 6, "energy, eV": {"r²SCAN": 0.94, "PBEsol": 0.72, "RPBE": 0.68}, "in r²SCAN": {"parts": [{"part": "Si vacancy", "site's depth under the top": 0.0}, {"part": "Si on Ni's site", "site's depth under the top": 0.7}, {"part": "Si on Ni's site", "site's depth under the top": 0.7}, {"part": "Ni on Si's site", "site's depth under the top": 1.4}], "the parts' distances from each other, from an antisite's lattice site": [2.31, 2.31, 2.61, 3.81, 2.31, 2.31], "other atoms far off any site, with that distance": [["Si", 0.9], ["Si", 0.89]]}}, {"form": 7, "energy, eV": {"r²SCAN": 1.59, "PBEsol": 1.42, "RPBE": 1.25}, "in r²SCAN": {"parts": [{"part": "Ni vacancy", "site's depth under the top": 0.7}, {"part": "Si on Ni's site", "site's depth under the top": 0.7}, {"part": "Ni on Si's site", "site's depth under the top": 0.0}], "the parts' distances from each other, from an antisite's lattice site": [3.81, 2.31, 2.31], "other atoms far off any site, with that distance": [["Si", 0.63], ["Ni", 0.61]]}}, {"form": 8, "energy, eV": {"r²SCAN": 1.63, "PBEsol": 1.64, "RPBE": 1.32}, "in r²SCAN": {"parts": [{"part": "Si vacancy", "site's depth under the top": 1.4}, {"part": "Si on Ni's site", "site's depth under the top": 0.7}, {"part": "Si on Ni's site", "site's depth under the top": 0.7}, {"part": "Ni on Si's site", "site's depth under the top": 0.0}], "the parts' distances from each other, from an antisite's lattice site": [2.31, 2.31, 2.61, 3.81, 2.31, 2.31]}}], "hops, with energies likewise": [{"hop": 1, "from form": 6, "to form": 5, "moves": ["Si goes 0.57 Å, from off the sites to Ni's site", "Si goes 0.56 Å, from off the sites to Ni's site"], "saddle, eV": {"r²SCAN": 0.95, "PBEsol": 0.73, "RPBE": 0.69}}, {"hop": 2, "from form": 3, "to form": 4, "moves": ["Si goes 1.71 Å, from Ni's site to off the sites"], "saddle, eV": {"r²SCAN": 0.95, "PBEsol": 1.06}}, {"hop": 3, "from form": 2, "to form": 4, "moves": ["Si goes 2.44 Å, from Si's site to Si's site", "Si goes 1.65 Å, from Ni's site to off the sites"], "saddle, eV": {"r²SCAN": 0.99, "PBEsol": 1.05, "RPBE": 0.81}}, {"hop": 4, "from form": 1, "to form": 5, "moves": ["Ni goes 2.3 Å, from Ni's site to Si's site", "Si goes 2.16 Å, from Si's site to Ni's site", "Si goes 2.05 Å, from Si's site to Ni's site"], "saddle, eV": {"r²SCAN": 1.9, "PBEsol": 1.78, "RPBE": 1.54}, "r²SCAN Vineyard prefactor from form 1, THz": 86.0}, {"hop": 5, "from form": 2, "to form": 7, "moves": ["Ni goes 2.31 Å, from Ni's site to Si's site"], "saddle, eV": {"r²SCAN": 1.96, "PBEsol": 1.75, "RPBE": 1.56}, "r²SCAN Vineyard prefactor from form 1, THz": 210.0}, {"hop": 6, "from form": 7, "to form": 8, "moves": ["Si goes 2.04 Å, from Si's site to Ni's site"], "saddle, eV": {"r²SCAN": 1.94, "PBEsol": 1.82, "RPBE": 1.53}, "r²SCAN Vineyard prefactor from form 1, THz": 18.0}, {"hop": 7, "from form": 3, "to form": 6, "moves": ["Ni goes 2.46 Å, from Ni's site to Si's site", "Si goes 1.46 Å, from Si's site to off the sites"], "saddle, eV": {"r²SCAN": 1.97, "PBEsol": 1.89, "RPBE": 1.62}, "r²SCAN Vineyard prefactor from form 1, THz": 400.0}], "directions": {"in any direction": {"the hops in one period of r²SCAN's route, each in some orientation and sense": [4, 4], "limiting hop": {"r²SCAN": 4, "PBEsol": 4, "RPBE": 4}, "migration barrier, eV": {"r²SCAN": 1.9, "PBEsol": 1.78, "RPBE": 1.54, "spread": "0.36 eV, or 21% of their mean size"}, "activation energy, with its formation, eV": {"r²SCAN": 2.54, "PBEsol": 2.69, "RPBE": 2.3, "spread": "0.39 eV, or 15% of their mean size"}, "rates": {"r²SCAN unstable mode, i THz": 3.3, "r²SCAN Vineyard prefactor from form 1, in the fixed cell, THz": 86.0, "prefactor in a method with another limiting hop or lowest form, from r²SCAN's vibrations of those, as used, THz": {"RPBE": 580.0}, "log10 of the passages over one such saddle each way, per second, over the number of defects in the lowest form": {"100 °C": {"r²SCAN": -11.8, "PBEsol": -10.1, "RPBE": -6.0, "spread": 5.8}, "300 °C": {"r²SCAN": -2.8, "PBEsol": -1.7, "RPBE": 1.2, "spread": 4.0}, "400 °C": {"r²SCAN": -0.3, "PBEsol": 0.6, "RPBE": 3.2, "spread": 3.5}}}, "log10 of the defect's own diffusion coefficient at 300 °C, in cm²/s": {"r²SCAN": -17.5, "PBEsol": -16.5, "RPBE": -14.2}, "log10 of δD, in cm³/s": {"100 °C": {"r²SCAN": -42.9, "PBEsol": -43.8, "RPBE": -38.7, "spread": 5.1}, "300 °C": {"r²SCAN": -30.8, "PBEsol": -31.1, "RPBE": -28.0, "spread": 3.1}, "400 °C": {"r²SCAN": -27.4, "PBEsol": -27.5, "RPBE": -24.9, "spread": 2.6}}, "limiting saddle, in r²SCAN": {"moving atoms": [{"element": "Ni", "off the straight line": 0.21, "neighbours": {"Si": "1 at 2.22, 1 at 2.25, 2 at 2.31, 1 at 2.38"}, "Bader charge": -0.54}, {"element": "Si", "off the straight line": 0.19, "neighbours": {"Ni": "1 at 2.32", "Si": "1 at 2.37, 1 at 2.41, 1 at 2.48, 1 at 2.54"}, "Bader charge": 0.08}, {"element": "Si", "off the straight line": 0.72, "neighbours": {"Ni": "1 at 2.31, 1 at 2.44", "Si": "1 at 2.41, 1 at 2.54, 1 at 2.62"}, "Bader charge": 0.22}], "structure": {"elements, in order": "Si18Ni9Si36Ni17", "positions": [[0.0, 0.0, 6.5], [1.9043, 1.0994, 8.0548], [1.9043, 3.2983, 6.5], [3.8085, 4.3977, 8.0548], [3.8085, 6.5966, 6.5], [5.7128, 7.696, 8.0548], [3.8085, 0.0, 6.5], [5.7128, 1.0994, 8.0548], [5.7128, 3.2983, 6.5], [7.6171, 4.3977, 8.0548], [7.6171, 6.5966, 6.5], [9.5214, 7.696, 8.0548], [7.6171, 0.0, 6.5], [9.5214, 1.0994, 8.0548], [9.5214, 3.2983, 6.5], [11.4256, 4.3977, 8.0548], [11.4256, 6.5966, 6.5], [13.3299, 7.696, 8.0548], [3.8085, 2.1989, 7.2774], [5.7128, 5.4972, 7.2774], [7.6171, 8.7955, 7.2774], [7.6171, 2.1989, 7.2774], [9.5214, 5.4972, 7.2774], [11.4256, 8.7955, 7.2774], [11.4256, 2.1989, 7.2774], [13.3299, 5.4972, 7.2774], [15.2342, 8.7955, 7.2774], [3.8237, 2.182, 9.5756], [0.0321, -0.0141, 11.1535], [0.6005, 0.6962, 13.3818], [4.0257, 2.1081, 14.2098], [5.7161, 5.4908, 9.5853], [1.8979, 3.3022, 11.0519], [3.7362, 4.1256, 12.7353], [5.6537, 5.4356, 14.1381], [7.6019, 8.8154, 9.6009], [3.7789, 6.5401, 11.1888], [5.5405, 7.657, 12.7775], [7.6484, 8.8026, 14.1694], [7.6338, 2.1863, 9.5909], [3.78, 0.0472, 11.2051], [5.8032, 1.063, 12.7376], [7.7085, 2.1757, 14.174], [9.5052, 5.5091, 9.5736], [5.7223, 3.2929, 11.1711], [7.6356, 4.4178, 12.7557], [9.4373, 5.5803, 14.1264], [11.4131, 8.8077, 9.5905], [7.598, 6.6043, 11.1458], [9.4562, 7.7362, 12.7011], [11.4676, 8.7883, 14.15], [11.4206, 2.1917, 9.5794], [7.6408, -0.016, 11.164], [9.6383, 1.1073, 12.8378], [11.7709, 2.9726, 14.4709], [13.3389, 5.4998, 9.5704], [9.5189, 3.2764, 11.1777], [11.3666, 4.4624, 12.618], [13.1173, 5.2056, 14.201], [15.2238, 8.7815, 9.5835], [11.3929, 6.637, 11.1212], [13.3088, 7.6419, 12.764], [15.2071, 8.5565, 14.1525], [1.9064, 1.1225, 10.3513], [3.8182, 4.3904, 10.3545], [2.1109, 2.4246, 13.0808], [5.6835, 7.6873, 10.3981], [3.6083, 6.2819, 13.4697], [5.7329, 1.0948, 10.3837], [3.8553, -0.0106, 13.4791], [7.6283, 4.3901, 10.3893], [5.8086, 3.2603, 13.4616], [9.5034, 7.7105, 10.3587], [7.501, 6.6598, 13.4269], [9.5411, 1.0784, 10.4082], [7.7264, -0.0321, 13.438], [11.4125, 4.4169, 10.3521], [9.5803, 3.3577, 13.4758], [13.3231, 7.6866, 10.3861], [11.3598, 6.618, 13.4022]]}}}}, "for reference, copper's vacancy on (111), calculated alike": {"migration barrier, eV": {"r²SCAN": 0.74, "PBEsol": 0.75, "RPBE": 0.63}, "activation energy, with its formation, eV": {"r²SCAN": 1.61, "PBEsol": 1.68, "RPBE": 1.35}}, "doubts": ["Some of these results are doubtful; see the notes after them."], "notes_on_the_results": {"doubts": ["On the potential it also had a lower form that was too wide, deep or tangled to be followed.", "In r²SCAN the Si adatom on (111) forms for under 0.15 eV, so in equilibrium this face wouldn't stay as it was cut."]}, "run_times": ["r²SCAN relaxation of the crystal, and its stresses in each functional, in the DFT code (3 atoms): 18 s on 16 vCPUs (AMD EPYC).", "r²SCAN relaxation of the clean face in the DFT code (9 atoms): 10 s on 16 vCPUs (AMD EPYC).", "r²SCAN relaxation (81 atoms): 20 s on 16 vCPUs (AMD EPYC).", "r²SCAN single point, with a search for lower electronic states, in the DFT code (81 atoms): 22 s on one H100.", "PBEsol single point, with a search for lower electronic states, in the DFT code, 2 runs (80 to 81 atoms): 12 to 15 s each on one H100.", "RPBE single point, with a search for lower electronic states, in the DFT code, 15 runs (80 to 81 atoms): 12 to 21 s each on one H200.", "r²SCAN vibrations in the DFT code (81 atoms): 29 s on one H100.", "search for forms and paths on a learned potential (80 atoms): 1,506 s on 16 vCPUs (AMD EPYC).", "r²SCAN single points on proposed structures in the DFT code, 6 runs (80 atoms): 160 to 236 s each on 16 vCPUs (AMD EPYC).", "r²SCAN relaxation, 8 runs (80 atoms): 8 to 14 s each on one H200.", "r²SCAN climbing-image elastic band in the DFT code, 9 runs (80 atoms): 22 to 45 s each on one H200.", "r²SCAN single point, with a search for lower electronic states, in the DFT code, 15 runs (80 atoms): 19 to 31 s each on one H200.", "PBEsol single point, with a search for lower electronic states, in the DFT code, 14 runs (80 atoms): 13 to 30 s each on one H200.", "r²SCAN vibrations in the DFT code, 2 runs (80 atoms): 114 to 463 s each on one H200.", "RPBE single point, with a search for lower electronic states, in the DFT code (80 atoms): 13 s on one H100."]}